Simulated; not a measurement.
{"formula": "Li4Zn(NH2)6", "space_group": "C222_1", "property": "piezoelectric response", "method": {"name": "r²SCAN, from the Berry phases and stresses of strained cells, the Born charges and the vibrations at Γ, at 0 K", "program": "dft", "known_error": "In our tests of r²SCAN on three crystals like wurtzite, d₃₃ was 2 to 20% from the measured one, and a soft crystal's coefficients, or those whose electrons' and atoms' parts largely cancel, can be much further off."}, "notes": ["The H nuclei's zero-point motion is left out, and can change the response greatly where a hydrogen bond is short or a group of atoms turns easily.", "The coefficients are the independent ones of one domain, in Voigt's notation, with x along a and y in the plane of a and b. e is for a held strain, and d for a free crystal. Both change sign in the inverted crystal.", "The remaining notes are on the crystal's structure and ground state.", "The gap in r²SCAN is typically 20 to 30% too narrow, by our tests."], "caution": "Some of these results are doubtful; see the notes after them.", "structure": {"cell": {"a": 4.896, "b": 15.46, "c": 9.91}, "sites": [["Li", "4a", 0.0034, 0, 0], ["Li", "4b", 0, 0.3418, 0.25], ["Li", "4b", 0, 0.8409, 0.25], ["Li", "4b", 0, 0.9978, 0.25], ["Zn", "4b", 0, 0.1699, 0.25], ["N", "8c", 0.2028, 0.0867, 0.3738], ["N", "8c", 0.2387, 0.0812, 0.8683], ["N", "8c", 0.2492, 0.2529, 0.148], ["H", "8c", 0.0745, 0.2814, 0.6365], ["H", "8c", 0.0862, 0.4533, 0.3835], ["H", "8c", 0.0981, 0.4205, 0.8466], ["H", "8c", 0.1783, 0.2584, 0.0518], ["H", "8c", 0.2181, 0.1185, 0.4636], ["H", "8c", 0.2323, 0.1198, 0.9519]], "relaxed_in": "r²SCAN", "starting_structure": "a calculated one from the Materials Project"}, "values": {"largest_longitudinal_e_C_per_m2": 0.0, "largest_longitudinal_d_pC_per_N": 0.2, "largest_shear_d_pC_per_N": 2.1, "size_of_hydrostatic_d_pC_per_N": 0.0, "largest_longitudinal_g_mV_m_per_N": 3.5, "largest_thickness_coupling_k2_percent": 0.0, "largest_shear_thickness_coupling_k2_percent": 0.0, "largest_clamped_film_e31f_C_per_m2": 0.03, "largest_harvesting_figure_GPa": 0.02, "e_C_per_m2": {"e14": -0.02, "e25": 0.03, "e36": 0.0}, "d_pC_per_N": {"d14": -1.2, "d25": 2.1, "d36": -0.2}, "elastic_constants_GPa": {"C11": 37.8, "C12": 11.0, "C13": 9.9, "C22": 61.8, "C23": 12.2, "C33": 40.0, "C44": 16.8, "C55": 13.6, "C66": 15.8}}, "ground_state": {"method": "r²SCAN", "program": "dft", "energy_above_hull_meV_per_atom": 0, "magnetic_order": "none"}, "notes_on_the_results": {"notes": ["The longitudinal e is largest in size along (x, y, z) = (0.58, 0.58, 0.58), at 0.00 C/m². Of that, +0.07 comes from the electrons with the atoms held, and −0.07 from the atoms' shifts, to which the vibration at 412 cm⁻¹ (57% N, 24% Li and 10% Zn, by kinetic energy) gives −0.11.", "A plate's most nearly longitudinal thickness vibration has a coupling k² of under 0.1%, however the plate is cut. A shear thickness vibration's k² is under 0.1% in any cut.", "In a film that its substrate holds in the plane, the transverse coefficient e₃₁,f, which is the charge on its faces for a stretch in the plane, is up to 0.03 C/m² in size, with the film's normal along b. The harvesting figure e₃₁,f²/ε is under 0.1 GPa.", "In size, the largest longitudinal d is 0.2 pC/N, along (x, y, z) = (0.58, 0.58, 0.58). The largest voltage coefficient g of a plate with electrodes on its faces, which is d over the free crystal's permittivity, both along its normal, is 3.5 mV m/N, along (x, y, z) = (0.59, 0.55, 0.59). The largest shear coefficient of any cut is 2.1 pC/N in size, with the field along b, and the shear in the plane normal to the field. The crystal isn't polar, so an equal pressure on all sides gives no polarisation.", "No total e here reaches 0.1 C/m², and two programs' values can differ by 0.02 C/m², so e and the figures that follow from it are rough."]}, "run_times": {"this_property": ["r²SCAN DFPT Γ-point phonons, permittivity and Born charges with their ground state (46 atoms, 45 k-points, further k-points of its own for the field's response): 2.1 min on 16 vCPUs (Intel Xeon).", "r²SCAN single point with Berry-phase polarisation, 7 runs (46 atoms, 75 k-points): 8 to 24 s each on 16 vCPUs, summing to 92 s.", "Together these used 58 vCPU-minutes."]}}